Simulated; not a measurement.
{"material": "amorphous Si₅₈Al₃₃Ti₉ oxide", "nominal_atomic_percent": {"Al": 11.64, "O": 64.73, "Si": 20.46, "Ti": 3.17}, "how_its_cells_were_made": "The learned potential PET-MAD-S 1.6 cooled 6 melts of about 102 atoms (starting temperature 4000 to 4300 K) at 88 to 95 K/ps, with its pressure corrected to DFT's, to 45% of their starting temperature, and then to 300 K in a few ps. VASP, in r²SCAN+rVV10 without spin, then relaxed each glass's atoms and volume at 0 K. Springs kept the hot anions from pairing. So fast a quench leaves more disorder than a real glass has, and the composition may really crystallise or unmix.", "cells": 6, "density": {"method": "The volume that VASP's r²SCAN+rVV10 gave after the learned potential's quench.", "known_error": "It was 4% from the measured density (root mean square) in 45 oxide glasses and dense films.", "g_per_cm3": 2.51}, "thermal_conductivity": {"method": "Calculated by the harmonic theory of Allen and Feldman, in r²SCAN+rVV10 without spin, by our plane-wave PAW DFT code. That relaxed each cell's atoms again at its volume, to 0.003 eV/Å, and found its force constants by perturbation theory, at 500 eV and Γ. They were interpolated to 4×4×4 wavevectors, with the long-ranged forces of the Born charges. A mode's diffusivity sums its couplings to the others by the heat flux, and we gave that sum's delta function a Gaussian's standard deviation of 1.4 meV, which is four spacings of the lower half of the modes. The modes have Bose–Einstein statistics, and the structure is frozen at every temperature. Anharmonicity, the long free paths of sound waves, any electrons' heat and a film's interfaces are left out.", "known_error": "It usually reads low, and it failed its check on films. For about 55 bulk oxide glasses at room temperature, it gave a median 0.8 of the measured value, and 0.65 to 1.1 for eight in ten. About a quarter of those were measured as diffusivities, which we multiplied by our own heat capacities. For 19 oxide and nitride films the median was 0.8 too, but that range was 0.5 to 1.6, and it predicted the changes between one laboratory's films no better than assuming none. In–Zn and In–Ga–Zn oxides read 0.45 to 0.75, and no oxide of Hf or Zr could be checked. Other temperatures are nearly unchecked, and the cold values can be much lower still, as Si₃N₄'s was at 100 K.", "numerical_tests": "In tests on three to fourteen oxide cells each, other k-points, a higher cutoff or HSE06 moved the value at 300 K by under 2%. Twice the atoms moved Al₂O₃'s by 2%, and SiO₂'s by −1 ± 8%. VASP's force constants, with our own sum, agreed within 3% in two cells.", "at_300_k_w_per_m_k": 0.926, "its_standard_error_over_the_cells": 0.02, "by_cell_at_300_k_w_per_m_k": {"1": 0.968, "2": 0.875, "3": 0.9, "4": 0.931, "5": 0.861, "6": 1.02}, "thermal_diffusivity_at_300_k_mm2_per_s": 0.496, "by_temperature_w_per_m_k": {"100 K": 0.449, "150 K": 0.632, "200 K": 0.762, "250 K": 0.856, "300 K": 0.926, "400 K": 1.02, "500 K": 1.08, "600 K": 1.12}}, "minimum_thermal_conductivity": {"method": "Cahill and Pohl's formula, for comparison, with the speeds of sound from Voigt's averages of VASP's r²SCAN+rVV10 elastic constants. For those a learned potential proposed how the ions follow a strain.", "known_error": "For about 75 oxides and nitrides, the value at 300 K was a median 1.0 times the measured one, and 0.7 to 1.6 for eight in ten. Such cells' Young's moduli average about a fifth under the measured ones, so the speeds are probably a tenth low.", "longitudinal_and_transverse_speeds_km_per_s": [6.06, 3.54], "at_300_k_w_per_m_k": 1.1, "at_high_temperature_w_per_m_k": 1.3}, "thermodynamics": {"method": "Our harmonic sums over the same r²SCAN+rVV10 modes of our DFT code, at constant volume.", "known_error": "They weren't checked against measurements. They leave out anharmonicity, expansion, the glass transition and the configurational entropy.", "heat_capacity_j_per_g_k": {"100 K": 0.26, "150 K": 0.415, "200 K": 0.546, "250 K": 0.655, "300 K": 0.744, "400 K": 0.877, "500 K": 0.965, "600 K": 1.02}, "vibrational_entropy_at_300_k_j_per_k_and_mole_of_atoms": 14.5, "zero_point_energy_mev_per_atom": 97.7}, "vibrations": {"method": "Our sums over the same harmonic r²SCAN+rVV10 modes and Allen–Feldman diffusivities of our DFT code, with the cells pooled. A participation ratio is 1 where all atoms share a mode's energy equally.", "known_error": "They weren't checked against measurements. In four cells of various glasses, VASP's wavenumbers agreed within about 5 cm⁻¹ (root mean square). So small a cell describes the lowest band poorly, and overstates a localised mode's participation ratio.", "columns": ["per cent of the modes", "their mean diffusivity in mm²/s", "per cent of the conductivity at 300 K", "their mean participation ratio at Γ", "per cent of the infrared intensity at Γ, by the Born charges of every cell"], "by_wavenumber_per_cm": {"0 to 100": [5.4, 0.928, 16.1, 0.45, 0.1], "100 to 200": [12.1, 0.73, 27.5, 0.49, 0.7], "200 to 300": [13.5, 0.554, 21.6, 0.46, 2.4], "300 to 400": [13.6, 0.427, 15.1, 0.47, 6.7], "400 to 500": [10.8, 0.319, 7.8, 0.44, 8.7], "500 to 600": [7.5, 0.278, 3.9, 0.34, 6.7], "600 to 700": [6.9, 0.307, 3.3, 0.32, 8.1], "700 to 800": [7.6, 0.238, 2.2, 0.27, 8.9], "800 to 900": [5.1, 0.162, 0.8, 0.17, 11.1], "900 to 1000": [3.9, 0.145, 0.4, 0.11, 12.5], "1000 to 1100": [7.0, 0.178, 0.7, 0.15, 21.0], "1100 to 1200": [5.5, 0.266, 0.6, 0.16, 11.2], "1200 to 1300": [1.3, 0.144, 0.1, 0.05, 1.9]}}, "dielectric_response": {"method": "Perturbation theory in r²SCAN+rVV10 by our DFT code, on a shifted 2×2×2 mesh, with the ions' part from the harmonic modes at Γ. One soft mode can dominate that part in a cell, so these are medians over every cell.", "known_error": "These weren't themselves checked against measurements. In 356 oxide cells both constants were a median 2% above those of a method in VASP, whose static constant erred by about 25% against measured oxides. That one was 1.6 to 1.8 times too high for five of nine films with much La or Zr, and only 0.4 to 0.6 of the four highest measured constants, those of Nb₂O₅, SrTa₂O₆, LaLuO₃ and a bismuth borate.", "electronic_dielectric_constant": 2.46, "static_dielectric_constant": 5.5, "mean_born_charges_e": {"Al": 2.73, "O": -1.71, "Si": 3.28, "Ti": 3.71}}, "run_times": ["r²SCAN+rVV10 relaxation, perturbation theory with a field and Allen–Feldman sums in our DFT code, 6 runs (102 atoms): 393 to 521 s each on 16 vCPUs (AMD EPYC)."]}